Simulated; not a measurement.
{"formula": "YNbAl4", "space_group": "F-43m", "property": "optical response and colour of a metal", "method": {"name": "r²SCAN", "program": "dft", "known_error": "In our tests on 21 metals, its reflectance near 633 nm missed the measured one by 4 percentage points in the median, but by 19 to 28 in copper, TiN and AuAl₂, and in an earlier test by 38 in VN."}, "notes": ["The spectrum is that of independent particles, without local fields or spin–orbit coupling. The free electrons' damping isn't calculated, but taken as 0.1 eV. The transitions between bands are smeared by 0.1 eV, and their lifetimes, which would smooth peaks and dips, are left out.", "A reflectance is a flat surface's at normal incidence, and the colour is that of its mirror reflection in daylight. They and ε are means over polarisations. The film is free-standing and has that mean ε, and the sunlight is AM1.5G. The sphere is far smaller than the wavelength, and a value for a range is a mean over photon energy. The dip is the lowest clear local minimum from 390 to 750 nm, and its place is only rough."], "caution": "Some of these results are doubtful; see the notes after them.", "structure": {"cell": {"a": 7.537}, "sites": [["Y", "4a", 0, 0, 0], ["Nb", "4c", 0.25, 0.25, 0.25], ["Al", "16e", 0.6243, 0.6243, 0.6243]], "relaxed_in": "r²SCAN", "starting_structure": "a calculated one from the Alexandria database"}, "values": {"unscreened_plasma_energy_of_free_electrons_eV": null, "lowest_plasmon_eV": null, "interband_onset_eV": null, "reflectance_percent": {"450 nm": 54, "550 nm": 57, "633 nm": 56, "650 nm": 57}, "permittivity_at_633_nm": {"ε1": 9.2, "ε2": 29}, "dip_in_reflectance": {"wavelength_nm": 460, "reflectance_percent": 54}, "interband_ε2": {"0.5 eV": 37, "0.75 eV": 32, "1 eV": 30, "1.25 eV": 30, "1.5 eV": 29, "2 eV": 29, "3 eV": 23, "5 eV": 13}, "colour_CIELAB": {"L*": 80, "a*": 0, "b*": 1, "C*": 1}, "sunlight_absorbed_by_an_opaque_piece_percent": 44, "daylight_through_a_10_nm_film_percent": 15, "absorption_of_a_small_sphere_in_water_um2_per_um3": {"400 to 700 nm": 9.3, "700 to 1350 nm": 2.8}, "mean_interband_ε2_from_800_to_2500_nm": 31}, "ground_state": {"method": "r²SCAN", "program": "dft", "energy_above_hull_meV_per_atom": 85, "magnetic_order": "none"}, "notes_on_the_results": {"notes": ["In this method it is a semimetal, whose few free carriers depend on how the Fermi level is smeared. Their plasma energy comes out about 0.8 eV, which is too rough to count as a value, and the plasmon gets none either.", "Up to 8 eV, the mean ε₂ of the transitions between bands has a local peak of 37 at 1.7 eV. It is already over 1 at 0.3 eV, the lowest energy that is looked at, so no onset is given.", "The absorption of a small sphere of it in water has no strong, clear peak between 0.5 and 5 eV, but rises to 40 μm² per μm³ by 5 eV. The sphere's plasmon needs ε₁ near −3.5 and a small ε₂.", "The remaining notes are on the crystal's structure and ground state.", "The ground state's bands, in r²SCAN, touch or overlap only slightly, and that functional can close a real gap."]}, "run_times": {"this_property": ["r²SCAN single point with independent-particle optics (6 atoms, 8×8×8 k-mesh, 60 bands, k·p interpolation between the k-points): 23 s on 4 vCPUs (Intel Xeon)."]}}